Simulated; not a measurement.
{"formula": "BaYCuTe2S", "space_group": "Cmcm", "property": "Seebeck coefficient against doping and temperature", "of": {"carriers": "electrons"}, "method": {"name": "Boltzmann equation at a constant relaxation time, on HSE06's bands with spin–orbit coupling, as our own script fitted them to its levels and r²SCAN's", "program": "The DFT code and BoltzTraP2 26.3.1", "known_error": "In our tests on 16 doped crystals with gaps under 1 eV in r²SCAN, it missed 66 measured coefficients by 20 μV/K in the median, and nine in ten by under 70. Our checks add no k-points between the lines that a note describes, so a value can occasionally be off by several times what they show, above all where many bands cross near an edge, as in a supercell."}, "notes": ["Each mass is that of one parabolic band with as many electrons and the same conductivity or Seebeck coefficient.", "The values without an axis are for grains of all orientations side by side.", "While one sign of carrier conducts, the coefficient depends on how the relaxation time changes with energy, and not on its length. The second set of values has scattering in proportion to the density of states, which in doped crystals missed measurements by more, nearly always falling short, and sometimes had the wrong sign.", "The highest power factor is sought among the dopings of 10¹⁷ to 10²¹ per cm³ that give the coefficient the carriers' own sign, and leave the Fermi level within 0.5 eV of the gap.", "Doping only moves the Fermi level in the static crystal's bands, which is crude at 10²¹ per cm³. Phonon drag and polarons are left out, and whether the crystal can be so doped or so heated isn't calculated.", "The remaining notes are on the crystal's structure and ground state.", "r²SCAN+rVV10 puts Cu's and Ag's filled d levels too high, so such a compound's gap is typically 0.6 to 1.1 eV too narrow, and can close.", "With spin–orbit coupling a gap in r²SCAN+rVV10 is usually too narrow, so it needn't be nearer the real one than the gap without."], "caution": "Some of these results are doubtful; see the notes after them.", "structure": {"cell": {"a": 4.253, "b": 14.665, "c": 10.612}, "sites": [["Ba", "4c", 0, 0.2783, 0.25], ["Y", "4a", 0, 0, 0], ["Cu", "4c", 0, 0.5241, 0.25], ["Te", "8f", 0, 0.3586, 0.5625], ["S", "4c", 0, 0.9431, 0.25]], "relaxed_in": "r²SCAN+rVV10", "starting_structure": "a calculated one from the Open Quantum Materials Database"}, "values": {"net_doping_per_cm3": [1e+18, 1e+19, 1e+20, 1e+21], "seebeck_coefficient_microvolt_per_K": {"300 K": [-386, -197, -61, null], "600 K": [-477, -282, -114, null], "900 K": [-527, -335, -155, null]}, "seebeck_coefficient_with_scattering_by_density_of_states_microvolt_per_K": {"300 K": [-342, -156, -36, null], "600 K": [-427, -234, -74, null], "900 K": [-476, -282, -107, null]}, "seebeck_coefficient_by_axis_microvolt_per_K": {"a": {"300 K": [-387, -197, -62, null], "600 K": [-478, -283, -115, null], "900 K": [-530, -338, -158, null]}, "b": {"300 K": [-386, -196, -60, null], "600 K": [-476, -280, -111, null], "900 K": [-523, -332, -150, null]}, "c": {"300 K": [-384, -195, -60, null], "600 K": [-475, -280, -112, null], "900 K": [-527, -332, -152, null]}}, "conductivity_over_relaxation_time_1e18_per_ohm_m_s": {"300 K": [0.07, 0.7, 6.5, null], "600 K": [0.067, 0.67, 6.3, null], "900 K": [0.065, 0.64, 6.1, null]}, "conductivity_over_relaxation_time_by_axis_1e18_per_ohm_m_s": {"a": {"300 K": [0.11, 1.1, 11, null], "600 K": [0.11, 1.1, 11, null], "900 K": [0.11, 1.1, 10, null]}, "b": {"300 K": [0.055, 0.55, 5.1, null], "600 K": [0.053, 0.52, 4.9, null], "900 K": [0.05, 0.5, 4.7, null]}, "c": {"300 K": [0.041, 0.4, 3.7, null], "600 K": [0.039, 0.38, 3.6, null], "900 K": [0.037, 0.36, 3.4, null]}}, "undoped_seebeck_coefficient_microvolt_per_K": {"600 K": -170, "900 K": -129}, "undoped_seebeck_coefficient_with_scattering_by_density_of_states_microvolt_per_K": {"600 K": -443, "900 K": -386}, "undoped_seebeck_coefficient_by_axis_microvolt_per_K": {"a": {"600 K": -146, "900 K": -118}, "b": {"600 K": -60, "900 K": -22}, "c": {"600 K": -454, "900 K": -369}}, "undoped_conductivity_over_relaxation_time_1e18_per_ohm_m_s": {"600 K": 0.00011, "900 K": 0.0064}, "undoped_conductivity_over_relaxation_time_by_axis_1e18_per_ohm_m_s": {"a": {"600 K": 0.00018, "900 K": 0.011}, "b": {"600 K": 9e-05, "900 K": 0.0056}, "c": {"600 K": 5e-05, "900 K": 0.0029}}, "undoped_carriers_of_each_sign_per_cm3": {"600 K": 940000000000000.0, "900 K": 6e+16}, "fermi_level_above_the_conduction_band_bottom_eV": {"300 K": [-0.05, 0.02, 0.17, null], "600 K": [-0.16, -0.03, 0.16, null], "900 K": [-0.29, -0.1, 0.13, null]}, "conductivity_mass_in_electron_masses": {"300 K": [0.4, 0.4, 0.43, null], "600 K": [0.42, 0.42, 0.44, null], "900 K": [0.44, 0.44, 0.46, null]}, "seebeck_mass_in_electron_masses": {"300 K": [0.43, 0.43, 0.45, null], "600 K": [0.44, 0.44, 0.45, null], "900 K": [0.45, 0.45, 0.46, null]}, "highest_power_factor_over_relaxation_time_1e10_W_per_m_K2_s": {"300 K": 3.0, "600 K": 8.3, "900 K": 15}, "doping_at_that_power_factor_per_cm3": {"300 K": 3e+19, "600 K": 7e+19, "900 K": 1e+20}, "seebeck_coefficient_at_that_power_factor_microvolt_per_K": {"300 K": -131, "600 K": -132, "900 K": -135}, "gap_of_these_bands_eV": 1.06}, "ground_state": {"method": "r²SCAN+rVV10", "program": "dft", "energy_above_hull_meV_per_atom": 14, "magnetic_order": "none"}, "notes_on_the_results": {"notes": ["The bands are r²SCAN's, corrected by a fit to HSE06's own levels at 36 k-points. Near the edges the fit misses a point that is left out of it by about 7 meV, on average.", "The bands have a gap of 1.06 eV, against a gap of 0.68 eV in r²SCAN with spin–orbit coupling.", "Within 0.3 eV of their bottom, the conduction bands have minima at the zone-boundary point k = (0, 1, 0) (one valley). Here k is in the reciprocal axes of the conventional cell. Valleys with a barrier of under 15 meV between them count as one. Where two bands cross, the interpolation can make the crossing look like a valley.", "The sums count the calculated bands' states within 1.2 eV of the band edges, with BoltzTraP2's limit on the Fermi function's argument (fd._FD_XMAX) set to 60. For the second set, our script finds the mean squared velocity at each energy in bins of 0.005 meV, on up to eight randomly shifted k-meshes.", "BoltzTraP2 interpolated the bands from 326 k-points that symmetry leaves distinct, and misses further points near the edges by about 1 meV. The crystal's lattice planes lie up to 10.6 Å apart, so each k-point near a band edge was put on a line of 12 across the zone, at right angles to those planes. As a check, the sums were repeated with lines of half as many, and with a Fourier series that is smoother from one line to the next, each time with other random shifts. That changes the given tables of Seebeck coefficients and conductivities by 4% or less, with a coefficient's size taken as at least 86 μV/K and at most 500.", "The undoped values hang on the gap, and the coefficient above all on the assumption that electrons and holes have the same relaxation time. At 600 and 900 K they hold only for a perfect crystal, since a real one's defects can outnumber so few carriers. At 300 K so few carriers cross the gap that they aren't given.", "A null Seebeck coefficient at one doping is where the Fermi level would lie over 0.5 eV beyond the gap, which wasn't calculated."]}, "run_times": {"this_property": ["r²SCAN single point, 2 runs (12 atoms): 11 s (48 k-points) and 18 s (120 k-points) on 4 vCPUs (AMD EPYC).", "r²SCAN single point with band energies (12 atoms, 80 k-points, bands at 99 k-points): 16 s on 16 vCPUs (AMD EPYC).", "r²SCAN single point with band energies (12 atoms, 80 k-points, bands at 8 k-points): 15 s on 4 vCPUs (AMD EPYC).", "r²SCAN+SOC single point with band energies, 5 runs (12 atoms, 81 k-points): from 16 s (bands at 16 k-points) to 42 s (bands at 84 k-points) on 16 vCPUs (AMD EPYC), summing to 2.5 min.", "Gaussian-process model of a hybrid's correction to the bands, 3 runs: 1 s each on 4 vCPUs (Intel Xeon), summing to 3 s.", "HSE06+SOC single point with band energies, 2 runs (12 atoms, 12 k-points, light settings): 2.6 min (bands at 18 k-points) and 3.8 min (bands at 12 k-points) on 16 vCPUs.", "r²SCAN+SOC single point with band energies, 2 runs (12 atoms, 81 k-points, bands at 88 k-points): 53 to 94 s each on 16 vCPUs (Intel Xeon).", "BoltzTraP2, band interpolation and Boltzmann transport, 3 runs (12 atoms, 7 bands): from 5 s (246 irreducible k-points) to 7 s (326 irreducible k-points) on 4 vCPUs (AMD EPYC), summing to 18 s.", "BoltzTraP2, band interpolation and search for valleys (12 atoms, 7 bands, 156 irreducible k-points): 2 s on 4 vCPUs (AMD EPYC).", "Together these used 3.2 vCPU-hours."]}}